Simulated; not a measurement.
{"material": "amorphous SiO₂/largely crystalline HfO₂ with an oxide layer of 75% Ac and 25% Gd", "family": "dipole layers between amorphous silica and largely crystalline hafnia", "design": {"dopant": "Gd", "codopant": "Ac", "share": 75}, "added_cations_1e14_per_cm2": {"Ac": 5.44, "Gd": 1.81}, "method": "Learned potentials made this structure. NEP89 quenched the two films, and PET-MAD relaxed them, and then, with every mass set to 25 u, melted the middle of the stack at 5000 K, held it at 3200 K for 4.5 ps, cooled it to 1400 K in 9 ps and then to 100 K, and relaxed it. r²SCAN in VASP at 420 eV (PAW, Γ point, dipole correction) then relaxed it for up to 12 steps, towards 0.12 eV/Å. Atoms tagged 0 stayed where the potentials put them, and those tagged 2 moved as one body. A threshold shift is the vacuum step of a blank, which is the same stack with a layer of HfO₂, less this stack's. The learned potential is poor for open 4f shells, so it melted Y in place of Gd, and only the DFT relaxation tells the two apart. There Gd is trivalent, with its 4f electrons held in the core, so their levels are left out of the gap. Our DFT code has no PAW file of Eu, Gd or Yb with 4f in the core, so VASP calculated these cells. The undoped ones are our DFT code's.", "check_against_measurements": "This method missed its check: for six elements, differences between mean shifts were 0.32 V off, where 0.25 was allowed and predicting no change gives 0.44. That supports a large change's direction, and not its size. The other quantities are unchecked. No measured shift was compared for Ac. Measured with Gd alone, in other stacks: about −0.35 V from a cap of unknown dose, though +0.11 V without the gate's silicon overlayer (Caraveo-Frescas et al., Applied Physics Letters, 2012).", "limits": "There is no silicon channel, gate metal or fixed charge, and the layer was put at the interface by hand. The potentials have no explicit long-range electrostatics. PET-MAD's energies favour large dipoles more than r²SCAN's do, so it probably exaggerates differences between layers. The slab's free faces can set its gap. The melt's height is fixed by an assumed volume for each oxide, which the added thickness mostly repeats.", "note": "This is one small glass. Its step scatters from glass to glass by 0.6 to 1.2 V, depending on the layer, so only the mean of many is a prediction. A state's shares are of its weight inside VASP's PAW spheres, and another division would give other shares.", "zero_of_the_shifts": "The blank only adds HfO₂ to HfO₂, which should shift nothing, yet its vacuum step lies 0.26 ± 0.05 V from that of the stack with no layer, for an unknown cause. So the zero of these shifts is unsure by about that much, and those from the blank were mostly more negative than the measured ones.", "threshold_shift_of_all_cells_V": {"mean": -0.62, "standard_error": 0.065, "cells": 128, "mean_from_the_stack_with_no_layer": -0.355}, "r2SCAN": {"vacuum_step_hafnia_less_silica_eV": -0.718, "slab_gap_eV": 4.267, "highest_filled_state_shares": {"O": 0.84, "Si": 0.0, "Hf": 0.03, "Ac": 0.1, "Gd": 0.03}, "lowest_empty_state_shares": {"O": 0.15, "Si": 0.0, "Hf": 0.85, "Ac": 0.0, "Gd": 0.0}, "threshold_shift_V": -0.922, "largest_force_left_eV_per_angstrom": 0.592, "dopants": {"Ac": {"effective_coordination_number": 5.36, "oxygen_bond_angstrom": 2.529, "share_of_its_oxygens_on_Si": 0.25, "share_of_its_oxygens_on_Hf": 0.71}, "Gd": {"effective_coordination_number": 4.7, "oxygen_bond_angstrom": 2.253, "share_of_its_oxygens_on_Si": 0.5, "share_of_its_oxygens_on_Hf": 0.5}}, "Si_O_Si_bridges": 44, "oxygens_on_one_Si": 8, "O_O_bonds": 0}, "HSE06_on_that_structure": {"slab_gap_eV": 5.305}, "structure_from_the_learned_potentials": {"cell_angstrom": [10.5, 10.5, 30.0], "elements": "O O Si O Si O Si O O O O Si O Si O O Si O O O O O O Si O O O O Si O O O Si Si Si O O Si O O Si O Si O O Si Si O O Si O Si Si O Si Si O O O O O O O O O O O Si O O Si Si O O Hf Hf O O O Hf Hf O O O O Hf Hf O Hf O Hf Hf O O O O O O O Hf Hf O O O O O O O O O Hf Hf O O O Hf Hf O O Hf O Hf O O O O Hf O Hf Hf O Hf Hf O O O O O Hf O Hf O O O O Ac O Ac O Ac O O O Ac O Gd O O Ac O Ac O O Gd", "tags": "00001100111011010101000000110000100001011011001110101111010001100100101011122122111212212221211121221111211112211212122221222111222112221212122111111111111111111111", "positions_angstrom": [[2.664, 7.051, 7.585], [5.564, 3.476, 8.057], [6.219, 0.589, 7.087], [2.446, 10.055, 8.997], [4.342, 4.06, 11.936], [6.349, 0.145, 10.344], [6.163, 3.412, 6.556], [1.375, 8.033, 5.552], [8.181, 9.392, 11.727], [6.887, 6.534, 10.254], [0.232, 7.101, 12.256], [8.824, 4.387, 7.374], [5.105, 5.564, 11.952], [6.091, 1.872, 13.608], [7.292, 1.156, 8.199], [1.036, 5.36, 10.447], [5.41, 6.345, 6.063], [4.236, 7.053, 9.956], [6.736, 7.254, 5.753], [0.048, 9.834, 10.303], [0.376, 8.959, 7.804], [8.032, 5.595, 8.054], [9.531, 3.603, 8.614], [0.558, 3.048, 8.636], [3.46, 4.846, 8.635], [6.916, 9.828, 6.352], [5.597, 1.454, 15.078], [7.002, 2.849, 10.36], [0.179, 8.973, 6.206], [4.008, 6.889, 5.369], [3.392, 2.081, 8.657], [5.607, 4.732, 5.739], [1.284, 4.036, 11.365], [7.649, 8.38, 6.544], [3.836, 6.4, 8.512], [9.908, 4.815, 6.234], [5.872, 1.86, 6.09], [9.461, 10.448, 11.293], [5.21, 6.528, 7.661], [1.436, 7.799, 9.922], [0.025, 0.112, 14.287], [7.77, 8.082, 8.155], [5.469, 6.876, 11.0], [9.412, 6.867, 9.967], [9.162, 8.438, 5.906], [3.307, 0.58, 8.034], [8.036, 6.809, 9.108], [0.148, 3.854, 12.455], [10.075, 0.333, 12.718], [0.934, 4.253, 6.128], [2.729, 4.201, 12.163], [4.21, 3.451, 8.92], [7.294, 1.41, 9.804], [5.758, 8.332, 11.771], [1.091, 9.207, 9.221], [6.528, 9.798, 11.693], [0.987, 2.714, 5.506], [4.508, 3.429, 10.489], [1.383, 4.032, 7.658], [1.86, 5.415, 5.495], [4.829, 0.07, 7.783], [1.148, 2.911, 10.151], [8.784, 1.15, 10.492], [2.594, 0.757, 6.579], [7.766, 3.491, 6.575], [9.316, 0.426, 15.412], [0.278, 0.039, 5.699], [2.464, 6.873, 5.965], [3.586, 8.101, 15.854], [0.528, 1.597, 7.888], [0.413, 6.82, 10.7], [1.073, 1.298, 6.358], [4.865, 2.312, 18.808], [0.792, 10.082, 17.153], [9.012, 5.04, 20.473], [2.435, 8.696, 24.211], [0.964, 8.699, 22.817], [2.009, 1.293, 19.639], [8.935, 8.707, 22.61], [2.437, 1.694, 24.21], [0.526, 10.414, 19.184], [6.422, 3.795, 17.136], [5.001, 3.595, 20.981], [1.289, 10.447, 24.631], [1.64, 3.056, 17.407], [2.436, 5.192, 24.208], [10.352, 3.445, 23.095], [2.359, 6.793, 20.464], [7.689, 5.198, 24.195], [3.734, 6.945, 24.58], [5.099, 6.947, 23.105], [0.963, 3.174, 19.256], [3.732, 10.445, 24.586], [10.178, 3.341, 20.961], [4.476, 10.413, 20.821], [4.537, 5.27, 18.747], [8.936, 1.697, 22.613], [7.751, 3.288, 20.103], [0.967, 5.195, 22.812], [5.096, 10.446, 23.107], [3.707, 5.3, 20.584], [4.27, 8.268, 18.475], [9.922, 6.842, 20.868], [5.97, 6.845, 16.424], [3.681, 8.7, 22.625], [1.149, 1.184, 14.701], [9.69, 6.993, 16.128], [2.537, 3.679, 20.334], [7.683, 9.235, 17.562], [6.211, 8.698, 22.811], [5.1, 3.446, 23.104], [8.686, 1.561, 20.557], [7.465, 5.749, 19.43], [6.213, 1.695, 22.818], [7.901, 8.67, 14.952], [10.354, 6.947, 23.093], [0.772, 7.052, 19.221], [8.986, 6.95, 24.563], [6.543, 10.444, 24.629], [7.688, 8.698, 24.196], [8.939, 5.198, 22.61], [3.722, 8.558, 20.413], [1.289, 3.447, 24.631], [8.984, 10.449, 24.573], [3.685, 1.693, 22.624], [7.405, 0.203, 20.266], [9.34, 8.967, 16.423], [9.959, 8.56, 18.755], [7.69, 1.695, 24.201], [10.351, 10.449, 23.098], [3.733, 3.442, 24.58], [2.683, 9.176, 17.249], [3.818, 1.838, 20.416], [6.213, 5.198, 22.81], [6.544, 3.45, 24.626], [1.291, 6.944, 24.626], [4.958, 7.015, 20.972], [8.984, 3.448, 24.566], [4.174, 6.476, 17.034], [3.685, 5.192, 22.624], [6.183, 3.994, 19.036], [0.967, 1.698, 22.816], [6.545, 6.948, 24.624], [10.137, 0.062, 20.948], [8.113, 5.872, 13.477], [7.699, 8.454, 19.892], [3.398, 5.03, 15.93], [1.106, 5.705, 15.364], [9.963, 4.115, 15.726], [4.051, 2.581, 16.524], [7.496, 2.627, 13.524], [4.978, 3.009, 13.016], [9.955, 1.698, 18.754], [7.791, 5.337, 15.772], [6.125, 0.301, 12.911], [8.994, 7.824, 13.318], [3.821, 0.187, 16.953], [0.151, 8.998, 14.529], [8.355, 4.059, 11.884], [1.879, 6.959, 17.524], [5.892, 9.396, 15.914], [0.044, 5.087, 19.015], [1.993, 9.038, 19.381], [10.481, 2.11, 16.285]]}, "structure_after_r2SCAN": {"cell_angstrom": [10.5, 10.5, 30.0], "elements": "O O Si O Si O Si O O O O Si O Si O O Si O O O O O O Si O O O O Si O O O Si Si Si O O Si O O Si O Si O O Si Si O O Si O Si Si O Si Si O O O O O O O O O O O Si O O Si Si O O Hf Hf O O O Hf Hf O O O O Hf Hf O Hf O Hf Hf O O O O O O O Hf Hf O O O O O O O O O Hf Hf O O O Hf Hf O O Hf O Hf O O O O Hf O Hf Hf O Hf Hf O O O O O Hf O Hf O O O O Ac O Ac O Ac O O O Ac O Gd O O Ac O Ac O O Gd", "tags": "00001100111011010101000000110000100001011011001110101111010001100100101011122122111212212221211121221111211112211212122221222111222112221212122111111111111111111111", "positions_angstrom": [[2.664, 7.051, 7.585], [5.564, 3.476, 8.057], [6.219, 0.589, 7.087], [2.446, 10.055, 8.997], [4.354, 4.092, 11.899], [6.131, 0.407, 10.292], [6.163, 3.412, 6.556], [1.375, 8.033, 5.552], [7.932, 9.399, 11.328], [6.799, 6.611, 10.207], [0.021, 7.01, 12.315], [8.824, 4.387, 7.374], [5.02, 5.626, 11.92], [5.892, 1.771, 13.662], [7.292, 1.156, 8.199], [1.069, 5.432, 10.463], [5.41, 6.345, 6.063], [4.154, 7.094, 9.931], [6.736, 7.254, 5.753], [-0.081, 10.002, 10.1], [0.376, 8.959, 7.804], [8.032, 5.595, 8.054], [9.531, 3.603, 8.614], [0.558, 3.048, 8.636], [3.46, 4.846, 8.635], [6.916, 9.828, 6.352], [4.992, 1.312, 14.908], [7.038, 3.042, 10.296], [0.179, 8.973, 6.206], [4.008, 6.889, 5.369], [3.392, 2.081, 8.657], [5.607, 4.732, 5.739], [1.29, 4.084, 11.357], [7.649, 8.38, 6.544], [3.836, 6.4, 8.512], [9.908, 4.815, 6.234], [5.872, 1.86, 6.09], [9.293, 10.401, 11.146], [5.21, 6.528, 7.661], [1.316, 7.912, 10.065], [-0.412, -0.197, 14.271], [7.77, 8.082, 8.155], [5.391, 6.917, 10.967], [9.355, 6.884, 9.986], [9.162, 8.438, 5.906], [3.307, 0.58, 8.034], [7.994, 6.803, 9.113], [0.203, 3.956, 12.506], [9.879, -0.162, 12.622], [0.934, 4.253, 6.128], [2.746, 4.159, 12.111], [4.21, 3.451, 8.92], [7.229, 1.577, 9.782], [5.603, 8.415, 11.667], [1.053, 9.257, 9.224], [6.329, 9.9, 11.515], [0.987, 2.714, 5.506], [4.533, 3.421, 10.472], [1.383, 4.032, 7.658], [1.86, 5.415, 5.495], [4.829, 0.07, 7.783], [1.133, 2.952, 10.156], [8.65, 1.25, 10.6], [2.594, 0.757, 6.579], [7.766, 3.491, 6.575], [8.636, 0.081, 15.041], [0.278, 0.039, 5.699], [2.464, 6.873, 5.965], [2.772, 7.986, 15.379], [0.528, 1.597, 7.888], [0.323, 6.83, 10.758], [1.073, 1.298, 6.358], [3.94, 2.287, 18.254], [-0.022, 9.941, 16.809], [8.103, 4.946, 19.947], [1.461, 8.623, 23.684], [-0.009, 8.626, 22.291], [1.137, 1.233, 19.178], [7.962, 8.634, 22.084], [1.463, 1.621, 23.684], [-0.302, 10.348, 18.785], [5.691, 3.815, 16.651], [4.076, 3.504, 20.486], [0.316, 10.374, 24.105], [0.636, 2.969, 16.9], [1.462, 5.119, 23.682], [9.379, 3.372, 22.568], [1.408, 6.673, 19.842], [6.716, 5.124, 23.668], [2.76, 6.871, 24.054], [4.125, 6.873, 22.578], [0.058, 3.065, 18.765], [2.759, 10.372, 24.059], [9.249, 3.242, 20.466], [3.538, 10.337, 20.338], [3.665, 5.199, 18.277], [7.962, 1.623, 22.086], [6.827, 3.229, 19.613], [-0.006, 5.121, 22.285], [4.123, 10.373, 22.581], [2.737, 5.238, 20.057], [3.477, 8.223, 18.01], [9.0, 6.742, 20.333], [5.118, 6.792, 15.966], [2.708, 8.627, 22.098], [0.515, 1.061, 14.647], [9.137, 6.888, 16.566], [1.638, 3.59, 19.805], [6.826, 9.183, 17.224], [5.238, 8.624, 22.285], [4.126, 3.372, 22.578], [7.762, 1.498, 20.031], [6.604, 5.679, 18.869], [5.24, 1.621, 22.292], [7.396, 8.139, 14.824], [9.381, 6.873, 22.567], [-0.244, 6.911, 18.518], [8.013, 6.876, 24.036], [5.57, 10.371, 24.103], [6.715, 8.624, 23.67], [7.966, 5.125, 22.083], [2.817, 8.466, 19.885], [0.315, 3.373, 24.105], [8.011, 10.376, 24.047], [2.712, 1.62, 22.098], [6.41, 0.207, 19.817], [8.591, 8.843, 16.324], [9.07, 8.601, 18.445], [6.717, 1.622, 23.674], [9.377, 10.376, 22.571], [2.76, 3.368, 24.054], [1.882, 9.051, 16.794], [2.956, 1.778, 19.888], [5.24, 5.124, 22.284], [5.57, 3.376, 24.099], [0.318, 6.87, 24.1], [4.01, 6.912, 20.49], [8.01, 3.375, 24.039], [3.337, 6.369, 16.586], [2.712, 5.119, 22.098], [5.282, 3.925, 18.5], [-0.006, 1.624, 22.289], [5.572, 6.875, 24.098], [9.185, 0.015, 20.484], [7.771, 5.916, 13.188], [6.848, 8.418, 19.597], [2.614, 4.925, 15.451], [0.447, 5.788, 14.833], [9.168, 4.174, 15.043], [3.029, 2.401, 15.97], [7.375, 2.352, 13.844], [5.062, 3.065, 12.944], [9.047, 1.591, 18.267], [7.131, 5.574, 15.635], [5.995, 0.266, 12.834], [8.542, 7.859, 13.014], [3.042, 0.038, 16.478], [-0.302, 8.675, 14.547], [8.308, 3.849, 12.21], [1.233, 6.869, 17.096], [5.106, 9.25, 15.536], [-0.874, 4.922, 18.541], [1.151, 8.979, 18.903], [9.355, 2.161, 15.782]]}, "run_times": ["melt and quench of 2 cells with the learned potential PET-MAD, 64 runs (164 atoms): 2,941 to 5,178 s each on 4 vCPUs (AMD EPYC, Intel Xeon).", "r²SCAN relaxation in VASP, 128 runs (164 atoms): 1,108 to 4,688 s each on 16 vCPUs (AMD EPYC, Intel Xeon).", "HSE06 single point in VASP, 4 runs (164 atoms): 1,620 to 2,258 s each on 16 vCPUs (AMD EPYC, Intel Xeon)."]}